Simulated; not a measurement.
{"material": "amorphous SiO₂/largely crystalline HfO₂ with an oxide layer of 50% Hg and 50% Sc", "family": "dipole layers between amorphous silica and largely crystalline hafnia", "design": {"dopant": "Sc", "codopant": "Hg", "share": 50}, "added_cations_1e14_per_cm2": {"Hg": 3.63, "Sc": 3.63}, "method": "Learned potentials made this structure. NEP89 quenched the two films, and PET-MAD relaxed them, and then, with every mass set to 25 u, melted the middle of the stack at 5000 K, held it at 3200 K for 4.5 ps, cooled it to 1400 K in 9 ps and then to 100 K, and relaxed it. r²SCAN at 500 eV (PAW, Γ point, dipole correction) then relaxed it for up to 12 steps, towards 0.12 eV/Å. Atoms tagged 0 stayed where the potentials put them, and those tagged 2 moved as one body. The undoped stacks' and crystalline oxides' values were calculated beforehand in the DFT code, with the same PAW files. A threshold shift is the vacuum step of a blank, which is the same stack with a layer of HfO₂, less this stack's.", "check_against_measurements": "This method missed its check: for six elements, differences between mean shifts were 0.32 V off, where 0.25 was allowed and predicting no change gives 0.44. That supports a large change's direction, and not its size. The other quantities are unchecked. No measured shift was compared for Hg. Measured with Sc alone, in other stacks: −0.05 V for a whole film of its oxide, with fixed charge taken out (Adachi et al., ECS Transactions 11(4), 157, 2007).", "limits": "There is no silicon channel, gate metal or fixed charge, and the layer was put at the interface by hand. The potentials have no explicit long-range electrostatics. PET-MAD's energies favour large dipoles more than r²SCAN's do, so it probably exaggerates differences between layers. The slab's free faces can set its gap. The melt's height is fixed by an assumed volume for each oxide, which the added thickness mostly repeats.", "note": "This is one small glass. Its step scatters from glass to glass by 0.6 to 1.2 V, depending on the layer, so only the mean of many is a prediction. A state's shares are as the DFT code divides it among the atoms, and another division would give other shares.", "zero_of_the_shifts": "The blank only adds HfO₂ to HfO₂, which should shift nothing, yet its vacuum step lies 0.26 ± 0.05 V from that of the stack with no layer, for an unknown cause. So the zero of these shifts is unsure by about that much, and those from the blank were mostly more negative than the measured ones.", "left_out_of_the_mean_because": "the gap was under 0.2 eV", "r2SCAN": {"vacuum_step_hafnia_less_silica_eV": 1.265, "slab_gap_eV": 0.113, "highest_filled_state_shares": {"Si": 0.0, "O": 0.93, "Hf": 0.05, "Sc": 0.0, "Hg": 0.02}, "lowest_empty_state_shares": {"Si": 0.05, "O": 0.51, "Hf": 0.0, "Sc": 0.02, "Hg": 0.42}, "threshold_shift_V": -3.24, "largest_force_left_eV_per_angstrom": 2.403, "dopants": {"Hg": {"effective_coordination_number": 1.97, "oxygen_bond_angstrom": 2.182, "share_of_its_oxygens_on_Si": 0.56, "share_of_its_oxygens_on_Hf": 0.33}, "Sc": {"effective_coordination_number": 4.52, "oxygen_bond_angstrom": 2.057, "share_of_its_oxygens_on_Si": 0.53, "share_of_its_oxygens_on_Hf": 0.53}}, "Si_O_Si_bridges": 43, "oxygens_on_one_Si": 10, "O_O_bonds": 1}, "structure_from_the_learned_potentials": {"cell_angstrom": [10.5, 10.5, 29.0], "elements": "Si Si O O O Si O Si Si O O Si O O Si O O O O O O Si O O Si Si Si Si O O O Si O O O O Si O Si O O O O O Si O O O Si O O Si O Si O O Si O O O Si O Si O O O O O Si O Si O O O O Hf O Hf O Hf O O Hf O Hf Hf O O Hf O O O Hf O Hf O Hf O O O Hf O Hf O Hf Hf O Hf O O O O O O O O O O O O Hf O O O O Hf Hf O O Hf O O O Hf Hf Hf O Hf O O Hf O O O Sc Sc O Hg O O Hg O O O Hg Sc Hg Sc O O O O", "tags": "011011000100011110110110101111011001110111111100100100111010000011000100212111112222122221121212211111221112212111212121221212121222212221112211111111111111111111", "positions_angstrom": [[5.265, 9.789, 6.268], [7.573, 5.754, 9.346], [0.429, 7.856, 14.701], [4.364, 3.748, 6.673], [8.647, 5.22, 10.451], [1.644, 5.032, 12.609], [2.082, 4.79, 7.324], [4.171, 7.804, 8.282], [0.012, 1.104, 6.995], [4.963, 0.094, 10.548], [4.382, 6.175, 8.001], [0.307, 8.926, 6.004], [2.952, 1.602, 7.478], [8.916, 8.666, 12.556], [8.965, 9.399, 11.148], [8.217, 2.248, 12.846], [5.813, 8.557, 11.955], [5.263, 8.869, 7.646], [9.653, 2.744, 10.712], [9.783, 0.311, 11.447], [6.665, 4.502, 8.794], [5.34, 7.317, 10.991], [1.814, 2.937, 9.212], [0.81, 10.486, 6.107], [0.456, 2.921, 14.587], [8.231, 9.89, 6.241], [1.735, 7.897, 15.64], [6.18, 10.036, 11.429], [3.002, 4.179, 12.688], [0.178, 2.196, 13.151], [0.596, 0.721, 8.494], [6.702, 2.154, 12.322], [0.62, 4.705, 11.399], [3.448, 6.298, 5.633], [4.139, 8.991, 5.342], [6.309, 0.605, 12.655], [3.5, 0.298, 11.25], [6.804, 2.55, 10.74], [2.056, 1.378, 8.812], [3.101, 9.619, 12.241], [9.395, 8.438, 9.83], [7.252, 10.045, 18.081], [6.597, 6.739, 10.165], [5.983, 8.098, 16.381], [9.965, 4.275, 10.362], [3.501, 1.801, 11.883], [1.498, 8.148, 5.213], [10.365, 4.466, 8.8], [9.588, 1.803, 12.033], [6.758, 9.815, 5.582], [2.825, 8.132, 7.424], [5.878, 3.385, 9.705], [8.307, 6.558, 8.093], [2.994, 7.885, 5.816], [4.291, 7.945, 9.868], [2.562, 0.391, 9.938], [4.139, 3.276, 12.025], [8.932, 0.849, 6.632], [1.79, 6.6, 12.609], [9.318, 9.075, 5.315], [3.603, 5.219, 6.893], [0.397, 2.699, 6.885], [4.455, 2.186, 7.28], [5.073, 0.924, 6.443], [4.634, 3.927, 10.605], [4.502, 6.457, 12.012], [5.297, 2.321, 8.679], [10.45, 8.149, 7.422], [1.056, 3.74, 7.994], [7.53, 9.965, 10.583], [9.045, 8.014, 8.252], [8.076, 9.159, 7.674], [2.106, 5.794, 23.727], [3.931, 9.795, 18.374], [9.102, 5.794, 23.724], [9.04, 8.846, 18.187], [5.921, 6.269, 17.938], [3.966, 5.938, 19.618], [7.712, 7.684, 19.133], [7.306, 0.812, 19.674], [9.095, 2.984, 23.783], [2.101, 0.543, 23.733], [0.353, 1.835, 23.361], [0.357, 0.582, 21.778], [9.461, 3.426, 17.676], [9.109, 9.673, 22.264], [9.107, 0.545, 23.735], [0.352, 3.308, 21.975], [3.854, 7.084, 23.36], [5.557, 5.219, 15.576], [2.22, 7.083, 19.874], [5.604, 8.234, 23.787], [7.169, 5.79, 19.601], [5.6, 0.543, 23.72], [2.133, 8.563, 18.454], [7.362, 0.576, 21.777], [2.105, 4.421, 22.256], [9.086, 4.958, 20.088], [2.186, 4.579, 20.124], [2.114, 1.936, 19.98], [7.212, 6.322, 16.309], [5.713, 1.894, 19.549], [9.1, 4.419, 22.258], [7.34, 5.83, 21.778], [0.488, 5.899, 19.676], [3.969, 0.901, 19.556], [9.633, 10.328, 15.532], [5.597, 4.423, 22.26], [2.106, 2.986, 23.784], [8.055, 4.895, 17.548], [2.104, 8.236, 23.786], [2.058, 9.397, 16.215], [1.936, 9.885, 20.1], [7.911, 6.592, 14.383], [7.359, 8.554, 21.975], [0.366, 9.963, 18.074], [5.599, 5.792, 23.738], [9.153, 10.072, 20.109], [3.842, 0.574, 21.772], [0.616, 2.005, 17.867], [5.605, 9.665, 22.256], [5.597, 2.984, 23.784], [10.432, 7.614, 18.959], [3.855, 8.55, 21.967], [3.136, 7.345, 14.927], [3.849, 1.834, 23.354], [2.231, 3.269, 18.428], [3.851, 3.298, 21.959], [5.474, 7.218, 20.196], [7.353, 7.083, 23.362], [0.357, 8.554, 21.965], [0.359, 5.831, 21.773], [7.347, 3.304, 21.965], [0.406, 0.766, 19.635], [0.357, 7.087, 23.355], [2.106, 9.672, 22.258], [3.858, 5.827, 21.776], [5.672, 8.492, 18.649], [0.49, 4.578, 18.102], [1.701, 7.012, 16.989], [7.35, 1.837, 23.356], [9.109, 8.234, 23.787], [5.58, 4.638, 20.151], [3.897, 7.47, 18.113], [4.037, 6.216, 16.541], [0.805, 0.476, 16.278], [3.486, 4.831, 17.861], [6.13, 0.603, 15.935], [0.875, 4.514, 14.036], [8.695, 7.779, 16.545], [9.654, 5.692, 14.229], [9.721, 3.235, 15.629], [5.519, 3.104, 12.933], [5.704, 9.906, 20.188], [5.68, 3.14, 15.91], [9.058, 8.672, 14.626], [1.399, 7.27, 9.941], [3.341, 7.759, 12.967], [6.409, 9.05, 15.355], [8.846, 2.055, 19.047], [1.591, 2.121, 15.327], [3.612, 2.013, 17.9]]}, "structure_after_r2SCAN": {"cell_angstrom": [10.5, 10.5, 29.0], "elements": "Si Si O O O Si O Si Si O O Si O O Si O O O O O O Si O O Si Si Si Si O O O Si O O O O Si O Si O O O O O Si O O O Si O O Si O Si O O Si O O O Si O Si O O O O O Si O Si O O O O Hf O Hf O Hf O O Hf O Hf Hf O O Hf O O O Hf O Hf O Hf O O O Hf O Hf O Hf Hf O Hf O O O O O O O O O O O O Hf O O O O Hf Hf O O Hf O O O Hf Hf Hf O Hf O O Hf O O O Sc Sc O Hg O O Hg O O O Hg Sc Hg Sc O O O O", "tags": "011011000100011110110110101111011001110111111100100100111010000011000100212111112222122221121212211111221112212111212121221212121222212221112211111111111111111111", "positions_angstrom": [[5.265, 9.789, 6.268], [7.554, 5.775, 9.317], [0.687, 8.123, 14.636], [4.364, 3.748, 6.673], [8.623, 5.339, 10.455], [1.726, 5.284, 12.486], [2.082, 4.79, 7.324], [4.171, 7.804, 8.282], [0.012, 1.104, 6.995], [4.96, 0.112, 10.538], [4.382, 6.175, 8.001], [0.307, 8.926, 6.004], [2.952, 1.602, 7.478], [9.32, 8.751, 12.478], [9.004, 9.529, 11.108], [8.195, 2.352, 12.882], [5.687, 8.584, 11.953], [5.263, 8.869, 7.646], [9.698, 2.985, 10.8], [9.679, 0.538, 11.35], [6.665, 4.502, 8.794], [5.333, 7.288, 10.925], [1.819, 2.931, 9.216], [0.81, 10.486, 6.107], [0.57, 3.175, 14.529], [8.231, 9.89, 6.241], [1.955, 8.189, 15.625], [6.162, 10.07, 11.452], [2.969, 4.269, 12.552], [0.214, 2.372, 13.136], [0.596, 0.721, 8.494], [6.692, 2.22, 12.344], [0.687, 5.123, 11.254], [3.448, 6.298, 5.633], [4.139, 8.991, 5.342], [6.319, 0.648, 12.64], [3.523, 0.381, 11.233], [6.812, 2.556, 10.743], [2.056, 1.378, 8.812], [3.044, 9.617, 12.156], [9.464, 8.521, 9.81], [7.45, 10.472, 18.102], [6.579, 6.845, 10.037], [6.276, 8.585, 16.4], [10.007, 4.488, 10.372], [3.508, 1.838, 11.902], [1.498, 8.148, 5.213], [10.365, 4.466, 8.8], [9.579, 2.003, 12.074], [6.758, 9.815, 5.582], [2.825, 8.132, 7.424], [5.886, 3.381, 9.7], [8.307, 6.558, 8.093], [2.994, 7.885, 5.816], [4.182, 7.891, 9.888], [2.542, 0.38, 9.951], [4.137, 3.343, 12.001], [8.932, 0.849, 6.632], [2.136, 6.837, 12.532], [9.318, 9.075, 5.315], [3.603, 5.219, 6.893], [0.397, 2.699, 6.885], [4.455, 2.186, 7.28], [5.073, 0.924, 6.443], [4.625, 3.934, 10.557], [4.733, 6.353, 12.035], [5.297, 2.321, 8.679], [10.45, 8.149, 7.422], [1.056, 3.74, 7.994], [7.493, 9.876, 10.617], [9.045, 8.014, 8.252], [8.076, 9.159, 7.674], [2.293, 6.219, 23.766], [4.106, 10.172, 18.413], [9.289, 6.218, 23.762], [9.239, 9.242, 18.292], [6.146, 6.684, 17.95], [4.149, 6.331, 19.703], [7.934, 8.075, 19.176], [7.483, 1.245, 19.73], [9.282, 3.409, 23.822], [2.288, 0.968, 23.772], [0.54, 2.26, 23.4], [0.544, 1.006, 21.816], [9.657, 3.8, 17.668], [9.295, 10.098, 22.302], [9.294, 0.97, 23.774], [0.539, 3.733, 22.014], [4.041, 7.508, 23.398], [5.772, 5.66, 15.578], [2.408, 7.483, 19.912], [5.79, 8.658, 23.825], [7.365, 6.196, 19.679], [5.786, 0.968, 23.758], [2.31, 8.908, 18.497], [7.548, 1.001, 21.816], [2.292, 4.846, 22.295], [9.27, 5.385, 20.107], [2.358, 4.992, 20.162], [2.298, 2.335, 20.03], [7.414, 6.756, 16.373], [5.89, 2.312, 19.572], [9.286, 4.844, 22.296], [7.527, 6.255, 21.816], [0.674, 6.266, 19.735], [4.16, 1.282, 19.59], [9.969, 10.73, 15.348], [5.784, 4.848, 22.299], [2.293, 3.41, 23.823], [8.3, 5.293, 17.479], [2.291, 8.66, 23.824], [2.249, 9.676, 16.209], [2.108, 10.27, 20.102], [8.086, 7.014, 14.398], [7.545, 8.979, 22.013], [0.56, 10.358, 18.059], [5.786, 6.216, 23.777], [9.354, 10.488, 20.11], [4.029, 0.999, 21.811], [0.809, 2.386, 17.858], [5.792, 10.09, 22.295], [5.783, 3.408, 23.823], [10.718, 7.981, 18.887], [4.042, 8.975, 22.005], [3.402, 7.657, 14.921], [4.036, 2.259, 23.392], [2.411, 3.65, 18.492], [4.038, 3.723, 21.998], [5.68, 7.63, 20.22], [7.54, 7.508, 23.4], [0.544, 8.979, 22.003], [0.545, 6.256, 21.811], [7.533, 3.728, 22.004], [0.625, 1.148, 19.67], [0.544, 7.512, 23.394], [2.292, 10.096, 22.297], [4.045, 6.252, 21.814], [5.846, 8.919, 18.677], [0.677, 4.947, 18.146], [1.99, 7.258, 16.93], [7.536, 2.262, 23.394], [9.296, 8.658, 23.826], [5.772, 5.053, 20.179], [4.095, 7.843, 18.158], [4.218, 6.542, 16.666], [1.066, 0.833, 16.287], [3.722, 5.169, 17.955], [6.486, 1.074, 16.103], [0.906, 4.77, 13.862], [8.956, 8.208, 16.574], [9.726, 5.97, 14.18], [9.886, 3.552, 15.578], [5.498, 3.167, 12.912], [5.892, 10.329, 20.204], [5.968, 3.598, 16.078], [9.323, 9.009, 14.73], [0.949, 9.046, 11.944], [3.894, 7.842, 13.115], [6.787, 9.508, 15.4], [8.979, 2.494, 19.028], [1.79, 2.441, 15.188], [3.75, 2.354, 17.927]]}, "run_times": ["melt and quench of 2 cells with the learned potential PET-MAD, 64 runs (162 atoms): 2,800 to 8,957 s each on 4 vCPUs (AMD EPYC, Intel Xeon).", "r²SCAN relaxation, 122 runs (162 atoms): 133 to 1,452 s each on 16 vCPUs (AMD EPYC, Intel Xeon).", "HSE06 single point, 2 runs (162 atoms): 422 to 810 s each on 16 vCPUs (AMD EPYC, Intel Xeon)."]}